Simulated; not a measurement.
{"formula": "Ti4CrTc5", "space_group": "P4/mmm", "property": "optical response and colour of a metal", "method": {"name": "r²SCAN", "program": "dft", "known_error": "In our tests on 21 metals, its reflectance near 633 nm missed the measured one by 4 percentage points in the median, but by 19 to 28 in copper, TiN and AuAl₂, and in an earlier test by 38 in VN."}, "notes": ["The spectrum is that of independent particles, without local fields or spin–orbit coupling. The free electrons' damping isn't calculated, but taken as 0.1 eV. The transitions between bands are smeared by 0.1 eV, and their lifetimes, which would smooth peaks and dips, are left out.", "A reflectance is a flat surface's at normal incidence, and the colour is that of its mirror reflection in daylight. They and ε are means over polarisations. The film is free-standing and has that mean ε, and the sunlight is AM1.5G. The sphere is far smaller than the wavelength, and a value for a range is a mean over photon energy. The dip is the lowest clear local minimum from 390 to 750 nm, and its place is only rough.", "These are the figures of the magnetic order that is given, and can change much with that order. The plasma energy and colour can be far off if the moments are false.", "The lowest plasmon is taken as the first energy at which ε₁ rises through zero with an ε₂ under 2, or under 5 if that zero is sharp. The strongest peak of energy loss can lie far higher. Over 8 eV ε₁ often grazes zero, so the plasmon can be many eV wide, and another zero could have counted. Its energy hasn't been tested against measurement.", "The remaining notes are on the crystal's structure and ground state.", "r²SCAN puts the magnetic metals Cr, Fe and Co too low in energy beside many of their compounds, so one that has been made can seem unstable, most of all where that element is among its competing phases."], "caution": "The crystal's structure or ground state is in some doubt; see the notes after the results.", "values": {"unscreened_plasma_energy_of_free_electrons_eV": 5.68, "least_unscreened_plasma_energy_over_polarisations_eV": 4.45, "polarisation_of_plasmon_and_onset": "across c", "lowest_plasmon_eV": 11.11, "interband_onset_eV": null, "reflectance_percent": {"450 nm": 57, "550 nm": 54, "633 nm": 57, "650 nm": 58}, "permittivity_at_633_nm": {"ε1": 0.41, "ε2": 24}, "dip_in_reflectance": {"wavelength_nm": 560, "reflectance_percent": 54}, "interband_ε2": {"0.5 eV": 58, "0.75 eV": 48, "1 eV": 44, "1.25 eV": 39, "1.5 eV": 34, "2 eV": 23, "3 eV": 29, "5 eV": 14}, "colour_CIELAB": {"L*": 79, "a*": 2, "b*": -2, "C*": 2}, "sunlight_absorbed_by_an_opaque_piece_percent": 36, "daylight_through_a_10_nm_film_percent": 17, "width_of_hyperbolic_range_eV": 0.0, "absorption_of_a_small_sphere_in_water_um2_per_um3": {"400 to 700 nm": 9.2, "700 to 1350 nm": 4.0}, "mean_interband_ε2_from_800_to_2500_nm": 43}, "structure": {"cell": {"a": 3.057, "c": 15.388}, "sites": [["Ti", "2g", 0, 0, 0.198], ["Ti", "2g", 0, 0, 0.3987], ["Cr", "1a", 0, 0, 0], ["Tc", "1d", 0.5, 0.5, 0.5], ["Tc", "2h", 0.5, 0.5, 0.0927], ["Tc", "2h", 0.5, 0.5, 0.2962]], "relaxed_in": "r²SCAN", "starting_structure": "a calculated one from the Open Quantum Materials Database"}, "ground_state": {"method": "r²SCAN", "program": "dft", "energy_above_hull_meV_per_atom": 52, "magnetic_order": "ferrimagnetic", "kind_of_order_is_decided_in_this_method": false}, "notes_on_the_results": {"notes": ["The free electrons' plasma energy is 5.68 eV (6.2 across c and 4.5 along c). The plasmon is given for light polarised across c, where the crystal conducts best. That polarisation's ε₁ first rises through zero at 1.84 eV, but with an ε₂ of 26 that is too damped to count as a plasmon. The lowest zero that is sharp, or has little loss, is the plasmon at 11.11 eV.", "Up to 8 eV, the mean ε₂ of the transitions between bands has a local peak of 30 at 3.2 eV. For light polarised across c, the ε₂ of the transitions between bands is already over 1 at 0.3 eV, the lowest energy that is looked at, so no onset is given. A clear window, in which it stays under 1 just above the plasmon, is looked for only where the plasmon lies under 5 eV.", "At 633 nm, by axis, ε is 1.6 + 25i across c and −2.1 + 23i along c.", "The absorption of a small sphere of it in water has no strong, clear peak between 0.5 and 5 eV, but rises to 30 μm² per μm³ by 5 eV. The sphere's plasmon needs ε₁ near −3.5 and a small ε₂.", "From 1.84 eV to 2.03 eV, ε₁ is negative for one polarisation and positive for another, and that is the widest of several such stretches. But to count as hyperbolic it has to be larger in size than ε₂ in both, and no such range is 0.05 eV wide. Within that stretch it comes nearest at 1.97 eV, where ε is 1.8 + 25i across c and −1.7 + 23i along c.", "The remaining notes are on the crystal's structure and ground state.", "The magnetic order is undecided, since the lowest states are too close to rank with confidence. DFT often gives a metal weak moments that the real one lacks, so this one's may not be real."]}, "run_times": {"this_property": ["r²SCAN single point with independent-particle optics (10 atoms, 676 k-points, 338-point k-mesh for the optics, 165 bands, k·p interpolation between the k-points, spin-polarised): 2.4 min on 16 vCPUs (Intel Xeon)."]}}